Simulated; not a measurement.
{"formula": "K2Cu2PuSe4", "space_group": "C2/m", "property": "orbital make-up of the electronic states", "method": {"name": "r²SCAN+rVV10, with Löwdin's projections of the states", "program": "our DFT code", "known_error": "In our tests on 61 crystals, our DFT code and VASP agreed within 0.05 eV on a centre and 1 point on a share nine times in ten, but another choice of orbitals often changes a share by 10 to 60% of itself, and typically moves a centre by 0.1 eV, or by 0.3 for an early metal's d and 0.7 for a metal's p."}, "notes": ["Our DFT code projects the states on free atoms' orbitals, made orthogonal by Löwdin's method, and our own script averages over energy, so counts and shares are approximate.", "A shell's centre is the mean energy of the middle 80% of its filled states, over all its element's atoms, and its marks are the means around their 10% and 90% points. Its count includes its share of the bonds, so a formally empty shell has one too.", "Energies are from the valence-band top, and states are counted down to −12 eV, or −17 for K 3p, Pu 6d and Se 4p. A shell may have gaps between its marks, so its centre is a mean and needn't be a level. Weight in a distant band can pull a mark far out, and the centre too.", "In reality the 5f states of Pu are much changed by spin–orbit coupling and by correlation, which are left out, so their figures are only a rough guide.", "The shares of the highest filled and the lowest empty state are means over any states that are degenerate with them. Those within 0.3 eV can differ, since a flatter band nearby can outweigh that state.", "The rest of the states lies in shells that aren't named, such as most elements' outer s, or in no orbital, as between the atoms. Most metals' empty p shells aren't projected on, so their neighbours' counts and shares take in part of that weight.", "The d shell of Pu is wide enough to take in part of the neighbours' states, so its weight in the filled states can be too high.", "These states are calculated without spin–orbit coupling, which would split Se 4p.", "The remaining notes are on the crystal's structure and ground state.", "A partly filled 5f shell has several states in r²SCAN, and a calculation can end in one that is up to 0.1 eV per atom above the lowest, with another gap and another ranking of the magnetic orders.", "r²SCAN puts the filled 5f levels of plutonium too high and the empty ones too low, so the real gap may be much wider than r²SCAN's.", "r²SCAN+rVV10 can choose the wrong magnetic order, or give one to a crystal that really has none."], "caution": "The crystal's structure or ground state is in some doubt; see the notes after the results.", "structure": {"cell": {"a": 14.804, "b": 4.072, "c": 7.762, "beta": 109.85}, "sites": [["K", "4i", 0.1347, 0, 0.5623], ["Cu", "4i", 0.3174, 0, 0.0131], ["Pu", "2a", 0, 0, 0], ["Se", "4i", 0.2013, 0, 0.181], ["Se", "4i", 0.479, 0, 0.2391]], "relaxed_in": "r²SCAN+rVV10", "starting_structure": "a calculated one from the Alexandria database"}, "values": {"filled_shells": {"K 3p": {"electrons_per_atom": 6.0, "centre_eV": -14.23, "lower_mark_eV": -14.4, "upper_mark_eV": -13.9}, "Cu 3d": {"electrons_per_atom": 9.7, "centre_eV": -2.07, "lower_mark_eV": -3.5, "upper_mark_eV": -0.8}, "Pu 6d": {"electrons_per_atom": 2.4, "centre_eV": null, "lower_mark_eV": null, "upper_mark_eV": -1.3}, "Pu 5f": {"electrons_per_atom": 5.2, "centre_eV": -1.47, "lower_mark_eV": -2.6, "upper_mark_eV": -0.6}, "Se 4p": {"electrons_per_atom": 4.8, "centre_eV": -2.87, "lower_mark_eV": -4.5, "upper_mark_eV": -0.8}}, "shares_within_0.3_eV_of_the_valence_band_top_percent": {"Se 4p": 37, "Cu 3d": 35, "Pu 5f": 24, "Pu 6d": 2, "the rest": 2}, "shares_within_0.3_eV_of_the_conduction_band_bottom_percent": {"Pu 5f": 71, "Se 4p": 19, "Cu 3d": 6, "Pu 6d": 1, "the rest": 3}, "shares_of_the_highest_filled_state_percent": {"Se 4p": 49, "Cu 3d": 43, "Pu 6d": 7, "the rest": 1}, "shares_of_the_lowest_empty_state_percent": {"Pu 5f": 79, "Se 4p": 13, "Cu 3d": 5, "the rest": 3}}, "ground_state": {"method": "r²SCAN+rVV10", "program": "our DFT code", "energy_above_hull_meV_per_atom": 0, "magnetic_order": "antiferromagnetic"}, "notes_on_the_results": {"notes": ["Part of Pu 6d lies far down, among the s bands, which pull its lower mark down to −12.9 eV, and can pull its centre too, which comes out at −4.73 eV, so neither is given as a value.", "The highest energy at which K 3p holds most of the states is −14.08 eV, and the next band begins 0.35 eV above that.", "The remaining notes are on the crystal's structure and ground state.", "The ground state's moments on plutonium are the spins alone, without the orbital moments that spin–orbit coupling brings. The real moments on plutonium, and their order, may be quite different, or they may vanish.", "The ground state's band edges weren't searched for again with spin–orbit coupling, so its gap with that may be too wide."]}, "run_times": {"this_property": ["Our DFT code, r²SCAN+rVV10 single point with density of states (18 atoms, 80 k-points, 8×8×8 k-mesh for the density of states, spin-polarised): 7.1 min on 16 vCPUs (AMD EPYC)."]}}